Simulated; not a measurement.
{"property": "how strain changes a hop's barrier", "host": "bixbyite In2O3", "formula": "In2O3", "defect": "an interstitial La", "symbol": "La_i", "method": "Plane-wave PAW DFT, in a supercell of 160 sites with one k-point away from Γ, Gaussian smearing of 0.01 eV and no symmetry, at 0 K and without vibrations, dispersion or spin–orbit coupling. The starts are the lowest form and the highest saddle of the lowest path for long-range travel that a search with elastic bands had found in r²SCAN, without strain and with an older build. r²SCAN relaxed the atoms to 0.005 eV/Å without strain, and to 0.01 at each strain of the series. The saddle, to twice those forces, came from a minimum-mode search that tested its curvature and order once but not its ends, and was mostly followed by relaxations across that mode and our own Newton steps along it. HSE06 and PBEsol each moved the atoms again, without strain. Each method has its own lattice and elastic constants, and its cutoff's middle is 570 eV in r²SCAN, 510 eV in HSE06 and 510 eV in PBEsol. Each relaxed cell was searched for lower electronic states. A strained one starts from the unstrained structure and magnetic order, so another form may come lower under strain. Dipoles come from the stress less the perfect supercell's, averaged over the defect's own symmetry. Charged formation energies have Kumagai and Oba's correction, with r²SCAN's static permittivity and its slope in the strain. Their dipoles take the band edge's own slope, in place of the program's estimated offset. A barrier is a plain difference of energies.", "known_error": "This kind missed its check against measurements. The main methods missed five measured migration volumes, all small, by 93% of their mean size on average. Only one was in a host with a gap, germanium, where r²SCAN has the right sign but over twice the size. No saddle's anisotropy was checked. A migration volume can depend on the supercell's size, mostly in oxides and Ge. In r²SCAN a larger supercell changed 13 of 77 migration volumes by over 10% and 0.5 Å³, with a median of 19% among those. Ten of them were among the 32 in oxides, and two among the five in Ge.", "definitions": "Strain and stress are positive in tension. The conventional cell's a lies along x and its b in the plane of x and y, and tensors are listed as xx, yy, zz, yz, xz and xy. The elastic dipole is minus the formation energy's slope in the strain, with the atoms' chemical potentials fixed. The relaxation volume is that energy's slope in the pressure, where 1 Å³ is 6.24 meV/GPa. It's the crystal's change of volume at a fixed number of sites. An atom's listed neighbours are only its nearest, and may leave out bonds that are over about a tenth longer. A charged defect's values depend on where its electrons go, and have the Fermi level tied to the valence band's top unless they name the conduction band. Where a strain splits either edge, dipoles and slopes take its mean. The barrier is the saddle's energy over the lowest form's, which needn't lie beside it, and leaves out the defect's formation. The migration dipole is the saddle's less the mean over the lowest form's orientations, and a positive migration volume means that pressure raises the barrier. Under biaxial strain the crystal is a film on the named plane with a free face, and under uniaxial stress a bar along the named direction with free sides, both by linear elasticity. Slopes are for the printed orientation under each equivalent plane or direction. The series takes at each sign the one that lowers the energy most, as if the defect could turn, and does so for the form and the saddle separately, so it gives the easiest copy of this hop, which needn't be enough for long-range travel. The barrier's slopes hold only while a strain splits the lowest form's orientations by less than kT.", "notes": ["This charge needn't be the stable one at a given Fermi level.", "The series changes the barrier by more than the margin at which the search met another saddle on this path. No such rival was strained, so at the larger strains this needn't be the barrier to travel."], "host_crystal": {"space_group": "Ia-3", "a_b_c_Å": {"r²SCAN": [10.157, 10.157, 10.157], "HSE06": [10.139, 10.139, 10.139], "PBEsol": [10.161, 10.161, 10.161]}, "volume_per_atom_Å3": {"r²SCAN": 13.1, "HSE06": 13.03, "PBEsol": 13.11}, "bulk_modulus_GPa": {"r²SCAN": 169, "HSE06": 171, "PBEsol": 159}, "elastic_constants_in_r²SCAN_GPa": {"C11": 254, "C12": 127, "C44": 65}, "band_gap_eV": {"r²SCAN": 1.67, "HSE06": 2.64, "PBEsol": 1.04}, "gap_under_pressure_meV_per_GPa": {"r²SCAN": 33.7, "HSE06": 37.1, "PBEsol": 33.1}}, "lowest_form": {"charge": 3, "net_spin_μB": 0, "structure_in_r²SCAN": {"point_group_within_0.1_Å": "3", "in_words": "One La lies between the sites, with 3 O at 2.26 Å, 6 O at 2.83 to 2.91 Å and 4 In at 3.09 to 3.18 Å. One In lies between the sites, with 3 O at 2.11 Å, 3 O at 2.31 Å and 3 In at 2.78 Å. A site of In, which in the perfect crystal has 6 neighbours at a mean 2.18 Å, is empty, with 3 O at 2.11 Å and 3 O at 2.53 Å from its middle. The host's other largest moves are O by 0.36 Å, O by 0.36 Å and O by 0.36 Å.", "nearest_atoms_Å": ["In 0.97 0.97 -0.97", "La -0.82 -0.82 0.82", "O 1.15 1.20 1.12", "O 1.20 -1.12 -1.15", "O -1.12 1.15 -1.19", "O 1.04 -1.68 1.79", "O -1.68 -1.79 -1.04", "O -1.79 1.04 1.68", "O 1.15 3.26 -0.82", "O 3.26 0.82 -1.15", "O 0.82 1.15 -3.26", "In 2.53 -0.33 -2.86", "In -0.33 2.86 -2.53", "In 2.86 2.53 0.33", "O -1.12 -1.45 3.64", "O -1.45 -3.64 1.12", "O -3.64 -1.11 1.45", "In -2.81 -0.07 3.18", "In -0.07 -3.18 2.81", "In -3.18 -2.81 0.07"]}, "Bader_charges_and_volumes_in_r²SCAN": "La +2.07 e and 17.6 Å³; In +1.83 e and 11.3 Å³; the perfect host's In +1.96 e and 12.3 Å³; the perfect host's O -1.30 e and 13.6 Å³", "elastic_dipole_eV": {"r²SCAN": [23.7, 23.7, 23.7, 0.2, 0.2, -0.2], "HSE06": [23.2, 23.2, 23.2, 0.2, 0.2, -0.2], "PBEsol": [22.1, 22.1, 22.1, 0.4, 0.4, -0.4]}, "relaxation_volume_Å3": {"r²SCAN": 22.5, "HSE06": 21.8, "PBEsol": 22.3}, "relaxation_volume_with_the_Fermi_level_at_the_conduction_band_Å3": {"r²SCAN": 38.7, "HSE06": 39.6, "PBEsol": 38.2}}, "saddle": {"charge": 3, "net_spin_μB": 0, "structure_in_r²SCAN": {"point_group_within_0.1_Å": "1", "in_words": "One La lies between the sites, with 5 O at 2.19 to 2.43 Å, 1 O at 2.69 Å and 2 In at 2.96 to 3.00 Å. One In lies between the sites, with 4 O at 2.05 to 2.21 Å. One In lies between the sites, with 4 O at 2.03 to 2.23 Å, 2 O at 2.40 to 2.41 Å and 4 In at 2.83 to 2.92 Å. A site of In, which in the perfect crystal has 6 neighbours at a mean 2.18 Å, is empty, with 2 O at 1.94 to 2.01 Å and 4 O at 2.31 to 2.49 Å from its middle. A site of In, which in the perfect crystal has 6 neighbours at a mean 2.19 Å, is empty, with 5 O at 2.19 to 2.48 Å and 1 O at 2.71 Å from its middle. In all, the count of empty sites is 2, and that of guests and atoms off their own sites 4. The host's other largest moves are O by 0.37 Å, O by 0.33 Å, In by 0.31 Å and In by 0.31 Å.", "nearest_atoms_Å": ["O -0.10 1.04 -0.49", "La 0.16 -1.10 -0.14", "In -1.68 0.73 -2.02", "In 1.42 -0.22 2.77", "O -2.51 -1.04 -2.76", "O 2.68 -1.82 2.77", "O 0.07 1.31 2.65", "O -2.74 1.30 -0.36", "O -0.06 1.21 -3.19", "O 2.98 1.13 2.25", "O 2.47 -1.28 -0.18", "O -0.22 -1.61 2.19", "O 0.32 -1.70 -2.45", "O -2.19 -1.65 0.12", "O 0.34 -1.11 4.71", "O 2.42 0.69 4.76", "O -2.40 3.08 -2.42", "O 0.18 -3.77 -0.48", "In 4.14 -0.18 3.58", "In 1.72 2.50 3.58"]}, "Bader_charges_and_volumes_in_r²SCAN": "La +2.06 e and 17.8 Å³; In +1.85 e and 12.8 Å³; In +1.84 e and 11.8 Å³", "elastic_dipole_eV": {"r²SCAN": [39.7, 33.3, 30.0, -5.3, -4.7, -3.3], "HSE06": [39.8, 32.9, 30.2, -5.3, -5.0, -3.4], "PBEsol": [36.0, 32.6, 28.3, -4.0, -2.1, -2.6]}, "relaxation_volume_Å3": {"r²SCAN": 32.6, "HSE06": 32.2, "PBEsol": 32.5}, "relaxation_volume_with_the_Fermi_level_at_the_conduction_band_Å3": {"r²SCAN": 48.8, "HSE06": 50.0, "PBEsol": 48.4}}, "hop": {"largest_moves_between_its_ends": "In by (0.1, -0.1, 1.8) Å, La by (1.1, -0.2, 1.3) Å and In by (0.9, -0.9, 0.9) Å", "barrier_eV": {"r²SCAN": 2.36, "HSE06": 2.25, "PBEsol": 2.09}, "migration_dipole_eV": {"r²SCAN": [16.1, 9.6, 6.4, -5.3, -4.7, -3.3], "HSE06": [16.7, 9.8, 7.1, -5.3, -5.0, -3.4], "PBEsol": [13.8, 10.4, 6.1, -4.0, -2.1, -2.6]}, "migration_volume_Å3": {"r²SCAN": 10.2, "HSE06": 10.5, "PBEsol": 10.2}, "slopes_of_the_barrier": {"meV_per_%_of_biaxial_strain": {"(0 0 1)": {"r²SCAN": -194, "HSE06": -196, "PBEsol": -181}, "(0 1 0)": {"r²SCAN": -128, "HSE06": -142, "PBEsol": -95}, "(1 0 0)": {"r²SCAN": 1, "HSE06": -6, "PBEsol": -27}}, "meV_per_%_of_strain_under_uniaxial_stress": {"[1 1 0]": {"r²SCAN": -23, "HSE06": -20, "PBEsol": -26}, "[1 -1 0]": {"r²SCAN": -109, "HSE06": -112, "PBEsol": -95}, "[1 0 -1]": {"r²SCAN": -106, "HSE06": -114, "PBEsol": -60}, "[1 0 1]": {"r²SCAN": 18, "HSE06": 18, "PBEsol": -4}, "[0 1 -1]": {"r²SCAN": -70, "HSE06": -73, "PBEsol": -62}, "[0 1 1]": {"r²SCAN": 70, "HSE06": 69, "PBEsol": 44}}}, "classical_rates_with_an_assumed_prefactor_of_1e13_per_s": {"at_400_°C": {"log10_of_hops_per_s": {"r²SCAN": -4.7, "HSE06": -3.8, "PBEsol": -2.7}, "factor_at_1_GPa_of_pressure": {"r²SCAN": 0.34, "HSE06": 0.32, "PBEsol": 0.33}, "range_of_the_methods_in_decades": 2.0}}}, "agreement_of_the_methods": "Each of the defect's volumes and slopes has 3 methods. Of the 14 that aren't close to zero, they differ on the sign of 2 (the biaxial slope for the barrier on (1 0 0) and the uniaxial slope for the barrier on [1 0 1]), and their range is a median 15% of the largest size.", "series_in_r²SCAN": {"hydrostatic_pressure": {"volume_change_%": [-1.5, 0.0, 1.5], "pressure_GPa": [2.63, 0.0, -2.44], "lowest_form": {"mean_distance_from_La_to_its_3_nearest_O_Å": [2.256, 2.262, 2.267]}, "saddle": {"mean_distance_from_La_to_its_5_nearest_O_Å": [2.337, 2.349, 2.361]}, "barrier_eV": [2.522, 2.361, 2.201]}, "biaxial_strain_on_(0 0 1)_unless_another_is_named": {"strain_%": [-2.0, -1.0, 0.0, 1.0, 2.0], "stress_GPa": [-5.35, -2.6, 0.0, 2.47, 4.81], "volume_change_per_unit_strain": 1.0, "lowest_form": {"mean_distance_from_La_to_its_3_nearest_O_Å": [2.257, 2.259, 2.262, 2.266, 2.272]}, "saddle": {"plane": ["(1 0 0)", "(1 0 0)", null, "(0 0 1)", "(0 0 1)"], "mean_distance_from_La_to_its_5_nearest_O_Å": [2.344, 2.346, 2.349, 2.352, 2.353]}, "barrier_eV": [2.396, 2.369, 2.361, 2.175, 2.005]}, "uniaxial_stress_along_[1 1 0]_unless_another_is_named": {"strain_%": [-1.0, 0.0, 1.0], "stress_GPa": [-1.76, 0.0, 1.7], "volume_change_per_unit_strain": 0.34, "lowest_form": {"direction": ["[1 1 0]", null, "[1 -1 0]"], "mean_distance_from_La_to_its_3_nearest_O_Å": [2.261, 2.262, 2.264]}, "saddle": {"direction": ["[0 1 1]", null, "[1 -1 0]"], "mean_distance_from_La_to_its_5_nearest_O_Å": [2.349, 2.349, 2.351]}, "barrier_eV": [2.288, 2.361, 2.257]}}, "run_times": ["r²SCAN relaxation and search for lower states of the perfect supercell, in the DFT code (160 atoms): 91 s on 16 vCPUs (AMD EPYC).", "r²SCAN relaxation and search for lower states, in the DFT code (161 atoms): 186 s on 16 vCPUs (Intel Xeon).", "r²SCAN relaxations and searches for lower states under strain of the perfect supercell, in the DFT code, 6 runs (160 atoms): 135 to 267 s each on 16 vCPUs (AMD EPYC).", "r²SCAN relaxations and searches for lower states under strain, in the DFT code (161 atoms): 978 s on 16 vCPUs (Intel Xeon).", "r²SCAN saddle search and search for lower states, in the DFT code (161 atoms): 580 s on 16 vCPUs (Intel Xeon).", "r²SCAN saddle searches and searches for lower states under strain, in the DFT code (161 atoms): 1,898 s on 16 vCPUs (AMD EPYC).", "HSE06 relaxation and search for lower states of the perfect supercell, in the DFT code (160 atoms): 33 s on one H200.", "HSE06 relaxation and search for lower states, in the DFT code (161 atoms): 33 s on one H200.", "HSE06 saddle search and search for lower states, in the DFT code (161 atoms): 32 s on one H200.", "PBEsol relaxation and search for lower states of the perfect supercell, in the DFT code (160 atoms): 94 s on 8 vCPUs (AMD EPYC).", "PBEsol relaxation and search for lower states, in the DFT code (161 atoms): 217 s on 8 vCPUs (Intel Xeon).", "PBEsol saddle search and search for lower states, in the DFT code (161 atoms): 478 s on 8 vCPUs (AMD EPYC)."]}